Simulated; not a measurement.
{"formula": "HgBeSe2", "space_group": "I-42d", "property": "point defect", "of": {"defect": "interstitial Hg"}, "method": {"name": "r²SCAN supercell at one k-point, searched from several starting structures in PBEsol, corrected for its size, and set against HSE06's band edges", "program": "VASP 6.6.1, with our DFT code for the band edges and the permittivity, and pydefect 0.10.1 for the correction"}, "notes": ["Charges from +2 to −2 were calculated, in a supercell of 48 atoms whose images lie 10.6 Å apart. There, at one mean-value k-point, away from Γ, VASP relaxed eleven defect structures with PBEsol, and then, with r²SCAN, the best at each charge that the defect held. A relaxation stops, often at its first step in the second functional, once it is predicted to gain under 4 meV more in the first or 8 meV in the second, and that gain is counted. One that runs out of steps may have up to 50 meV left. The size correction (after Kumagai and Oba) uses a static permittivity of 14.3 to 17.9 by axis.", "Only its likeliest places were calculated, so a lower one may have been missed. Only the nearest neighbours are listed, so longer bonds may be left out.", "The remaining notes are on the crystal's structure and ground state.", "The gap in r²SCAN is typically 20 to 30% too narrow, by our tests."], "caution": "Some of these results are doubtful; see the notes after them.", "values": {"host_band_gap_eV": 1.86, "stable_charges": [2, 0], "further_charges_may_be_stable": true, "transition_levels": [{"charges": "+2/0", "above_valence_band_eV": 1.51, "below_conduction_band_eV": 0.35}], "formation_energy_with_fermi_level_at_valence_band_top_eV": {"+2": 0.11, "0": 3.13, "-1": 5.3, "-2": 7.34}, "formation_energy_with_fermi_level_in_mid_gap_eV": 1.97, "growth_for_these_energies": {"favours_the_defect": "most", "chemical_potentials_from_elements_at_0_K_eV": {"Hg": 0.0}, "in_equilibrium_with": ["the phases into which the crystal would decompose, in its place", "elemental Hg"]}, "opposite_growth": {"chemical_potentials_from_elements_at_0_K_eV": {"Hg": -0.52}, "in_equilibrium_with": ["the phases into which the crystal would decompose, in its place", "elemental Se", "solid HgSe from the Materials Project"], "adds_to_formation_energy_eV": 0.52}}, "structure": {"cell": {"a": 5.743, "c": 10.849}, "sites": [["Hg", "4a", 0, 0, 0], ["Be", "4b", 0, 0, 0.5], ["Se", "8d", 0.3128, 0.25, 0.125]], "relaxed_in": "r²SCAN", "starting_structure": "a calculated one from the Alexandria database"}, "ground_state": {"method": "r²SCAN", "program": "our DFT code", "energy_above_hull_meV_per_atom": 30, "magnetic_order": "none"}, "notes_on_the_results": {"notes": ["Aligned by the mean electrostatic potential, HSE06's valence-band top lies 0.29 eV below r²SCAN's, and its conduction-band bottom 0.18 eV above r²SCAN's, whose gap is 1.38 eV with the supercell's settings. These values leave out spin–orbit coupling, which narrows the ground state's gap by 0.08 eV. Unless it is said below, a deep level stays put while those edges move, so its depth changes by that edge's shift.", "The level (+2/0) is where those two charges cross, but the charge +1 may be stable between them, since the search for a trapped electron found only one that has at most a quarter of its orbital on any one atom, and whose depth this method can't give. Such a carrier can still be a small polaron that one atom shares with its neighbours. By r²SCAN or r²SCAN+rVV10, with the self-interaction taken out, most that we examined had over two thirds of their orbital on seven atoms. The charge of 0 may not be stable at all, since the state at a charge of +1 may lie lower. No negative state was found to be stable in the gap (though the crossing (0/−1) lies only 0.32 eV inside the conduction band).", "At a charge of +2, it has 2 Se at 2.44 Å and 1 Hg at 2.83 Å, and one Hg atom has moved 1.4 Å away from it. At a charge of 0, it has 2 Be at 2.61 to 3.18 Å, 2 Hg at 2.63 to 2.85 Å and 4 Se at 2.72 to 3.12 Å, and one Hg atom has moved 0.9 Å away from it.", "At a charge of −2 it or the atoms near it can rearrange, but the best such structure that was found misses being stable by 0.49 eV where it comes nearest: it has 1 Be at 2.63 Å, 2 Hg at 2.68 to 2.75 Å and 3 Se at 2.99 to 3.14 Å, and one Hg atom has moved 1.1 Å away from it.", "These energies put the crystal 30 meV per atom above its competing phases of other formulas, which is within the functional's error, so it is taken as level with them, which narrows the chemical potentials' range or fixes them.", "These further numbers aren't settled. A state at a charge of +1 isn't counted, since a carrier might trap itself more deeply. If it is counted, then by r²SCAN's own states, at +2, +1, 0, −1 and −2, the metastable (+2/+1) lies 0.28 eV below the conduction-band bottom. At a charge of +1 the search for a trapped electron found one that is bound by 0.42 eV, but only 18% of it lies on its leading atom. The distortion that traps the electron costs 0.50 eV, so that its light would peak at 0.94 eV."], "on_the_method": {"known_error": "This sort of defect wasn't checked systematically, but donors' levels deeper than 0.1 eV were 0.4 eV from measured ones on average, and anion vacancies' 0.6 eV; formation energies were 0.5 eV off for Schottky and Frenkel pairs, nearly all in halides, and a like calculation of neutral oxygen vacancies was 0.8 eV off."}}, "run_times": {"this_property": ["Our DFT code, r²SCAN single point (8 atoms, 75 k-points): 6 s on 4 vCPUs (AMD EPYC).", "Our DFT code, HSE06 single point with band energies (8 atoms, 75 k-points, bands at 1 k-point): 32 s on 16 vCPUs (AMD EPYC).", "Our DFT code, r²SCAN single point with band energies (8 atoms, 5×5×5 k-mesh, bands at 4 k-points): 8 s on 4 vCPUs (AMD EPYC).", "Our DFT code, r²SCAN DFPT Γ-point phonons, permittivity and Born charges with their ground state (8 atoms, 147 k-points, further k-points of its own for the field's response): 46 s on 16 vCPUs (AMD EPYC).", "pydefect, finite-size charge corrections, 18 runs: 2 to 3 s each on 4 vCPUs, summing to 39 s.", "Its runs, timed or not, include those on the perfect crystal, and any on an element, but not those behind its hull of competing phases."]}}